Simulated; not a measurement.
{"property": "XPS core-level shifts at a defect", "host": "α-Al₂O₃", "formula": "Al2O3", "space_group": "R-3c", "defect": "a vacancy of Al", "symbol": "v_Al(-3)", "charge": -3, "series": ["Core-level shifts of the host's atoms around native defects in α-Al₂O₃"], "method": "Every value is calculated by DFT, and not measured, in the plane-wave PAW program VASP 6.6.1. The cell has 190 sites, on a lattice from r²SCAN in our DFT code, with one mean-value k-point, a cutoff of 410 eV and the PAW files Al_GW and O. The start is the lowest state of this charge in an earlier search of many sites, shapes and spins, in r²SCAN and HSE06. Its relaxation is in the meta-GGA r²SCAN, as a closed shell. That state's bonds, charges and core levels are used to choose at most three atoms, within 5.5 Å of the defect. On that structure, r²SCAN, the screened hybrid HSE06 and the GGA PBEsol give each one's binding energy as the difference of two total energies (ΔSCF), without and with a whole core hole. Its electron leaves the cell, the valence electrons relax, and the atoms and the other core electrons are held. The hole has no spin, and there is no spin–orbit coupling. Such an energy holds a constant of the PAW file, so only its shift is given, from a reference in the same supercell. Our own code aligns each cell with the perfect one by its far atoms' core levels, and takes out the potential of a charged defect's images, as Kumagai and Oba's point charges (Phys. Rev. B 89, 195205) in the crystal's calculated static permittivity. Bader charges are from critic2, with the smooth valence density summed in the whole density's basins, so they can differ from all-electron ones. The warm-ups start from neutral atoms' density, which in a charged cell draws a harmless warning from VASP's mixer (BRMIX).", "definitions": "A positive shift is to a higher binding energy. It's that between two peaks of one sample, with one Fermi level, in the limit of few defects. A defect that moves the Fermi level also moves all the peaks together, which isn't counted. A charged defect's own potential is counted, with no screening by free carriers or by a nearby defect of the other sign. The initial-state part is from the Kohn–Sham core level in the ground state, and the screening part is the rest, which is negative where the electrons screen the hole better than at the reference. The final state is the one that an SCF with a closed shell reached, and there are no satellites, widths or intensities. Few atoms lie beside a dilute defect, so a shift doesn't show that its peak could be seen. A small v is a vacancy.", "lab_check": "This method missed its lab check, whose mark was a mean miss of 25%. On 36 shifts of a host's atom with one or two known bonds changed, r²SCAN's mean miss was 0.63 eV, or 56% of the measured shifts' mean size (59% in HSE06 and 52% in PBEsol). Of the 34 that were measured at 0.3 eV or more, it gave 33 the right sign and 1 almost no shift, but it gave the smaller shift of Si–H in silicon the wrong sign. All are lines of O, C, Si, Ge or As, so no metal's line was checked, and none was measured at a lone defect in a bulk crystal. They are of the same bond at a surface, at an interface or in a film, where its strain, screening and charge differ. Our shift was too large in 13 of the 14 where our defect was charged (mostly O–H), and too small in 15 of the 22 where it was neutral. On 6 shifts between two forms of a guest, mostly in heavily doped or implanted samples, r²SCAN's mean miss was 2.55 eV (89%), with every sign right. Most of that miss is from two shifts in SiO₂ between forms of opposite charge, which it made about 2.5 times too large.", "known_error": "In our tests in r²SCAN, a cell about twice as large moved 35 shifts at 16 charged defects by a mean 0.02 eV (1.5% of their mean size) and at most 0.08, and 12 shifts at 6 neutral ones by a mean 0.04 eV (6%) and at most 0.15, at a deep defect in silicon. A cutoff of 600 eV with harder PAW files for the light elements moved 20 shifts by a mean 0.01 eV (0.7%). Like atoms' core levels in the perfect cells differ by up to 0.04 eV, and mostly by under 0.01, so a shift of under 0.1 eV means little. Searching 61 defects again, with three times the random moves, found a lower state at 7 of their 183 stable charges (4%).", "notes": ["In our tests on a few gas molecules, the frozen core of this PAW file for Al put two Al 2p shifts a mean 0.15 eV (12%) off all-electron ΔSCF's in PySCF."], "lines": [{"line": "O 1s", "atom": "O8", "which": "the O whose bonds the defect changes most, or one of several such, which is on or near a site of its own, 2.1 Å from the nearest part of the defect", "neighbours_in_r²SCAN": "3 Al at 1.76 to 1.85 Å", "Bader_charge_in_r²SCAN_e": -1.65, "against": "the line of O in the perfect crystal", "shift_eV": {"r²SCAN": -2.01, "HSE06": -2.01, "PBEsol": -1.96}, "agreement_between_methods": "The three methods agree on the sign. They span 0.05 eV, or 3% of their mean size.", "parts_in_r²SCAN_eV": {"initial_state": -2.21, "screening": 0.2}, "alignment_and_images_included_in_r²SCAN_eV": -1.03, "reference_sites_in_r²SCAN": [{"neighbours": "4 Al at 1.86 to 1.97 Å", "Bader_charge_e": -1.67}]}, {"line": "Al 2p", "atom": "Al14", "which": "of the Al at and around the defect, the one with the largest initial-state shift, which is on or near a site of its own, 2.4 Å from the nearest part of the defect", "neighbours_in_r²SCAN": "6 O at 1.85 to 1.97 Å", "Bader_charge_in_r²SCAN_e": 2.51, "against": "the line of Al in the perfect crystal", "shift_eV": {"r²SCAN": -1.65, "HSE06": -1.65, "PBEsol": -1.6}, "agreement_between_methods": "The three methods agree on the sign. They span 0.05 eV, or 3% of their mean size.", "parts_in_r²SCAN_eV": {"initial_state": -1.69, "screening": 0.04}, "alignment_and_images_included_in_r²SCAN_eV": -0.99, "reference_sites_in_r²SCAN": [{"neighbours": "6 O at 1.86 to 1.97 Å", "Bader_charge_e": 2.51}]}], "structure_in_r²SCAN": {"shape": "One Al lies between the sites, with 6 O at 1.92 Å. A 6-fold site of Al is empty, 1.92 Å from the Al. A 6-fold site of Al is empty, 1.92 Å from the Al. The two empty sites are 3.85 Å apart.", "largest_force_eV_per_Å": 0.03, "nearest_and_most_shifted_atoms": {"columns": "atom, x, y and z (Å from the defect's middle), Bader charge (e), and initial-state shift (eV; Al 2p and O 1s) from its own site in the perfect crystal, or for one of the defect's own atoms from its reference", "rows": ["Al1 0.000 0.000 0.000 +2.51 -1.04", "O2 -0.725 1.488 -0.967 -1.67 -1.19", "O3 0.926 1.372 0.967 -1.67 -1.19", "O4 -0.926 -1.372 -0.967 -1.67 -1.19", "O5 1.652 -0.116 -0.967 -1.67 -1.19", "O6 -1.651 0.116 0.967 -1.67 -1.19", "O7 0.726 -1.488 0.967 -1.67 -1.19", "O8 -0.763 1.343 3.361 -1.65 -2.21", "O9 1.545 -0.011 3.360 -1.65 -2.21", "O10 -0.782 -1.333 3.361 -1.65 -2.20", "O11 0.782 1.333 -3.361 -1.65 -2.20", "O12 -1.545 0.011 -3.361 -1.65 -2.20", "O13 0.763 -1.343 -3.360 -1.65 -2.20", "Al14 0.000 0.000 4.372 +2.51 -1.69", "Al15 0.000 0.000 -4.372 +2.51 -1.69", "Al16 -2.233 1.315 2.398 +2.51 -1.06"]}, "primitive_cell_Å": ["-4.7596 0.0000 0.0000", "2.3798 -4.1219 0.0000", "-2.3798 1.3740 4.3321"], "supercell_matrix": [[-2, -3, -1], [0, 2, -1], [3, 0, -1]], "nearest_image_Å": 12.7}, "run_times": ["r²SCAN relaxation in VASP, with core levels and a triplet's single point (189 atoms): 963 s on 16 vCPUs (AMD EPYC).", "r²SCAN relaxation of the perfect cell in VASP, with core levels and Bader charges (190 atoms): 284 s on 16 vCPUs (AMD EPYC).", "r²SCAN single point in VASP, and its Bader charges in critic2, 2 runs (189 to 190 atoms): 226 to 355 s each on 16 vCPUs (AMD EPYC).", "r²SCAN single points without a core hole and with each, in VASP, from a semilocal warm-up, 3 runs (189 to 190 atoms): 305 to 680 s each on 16 vCPUs (AMD EPYC).", "HSE06 single point without a core hole, in VASP, from a semilocal warm-up, 2 runs (189 to 190 atoms): 979 to 1,169 s each on 16 vCPUs (AMD EPYC).", "HSE06 single point with a core hole, in VASP, from a semilocal warm-up, 4 runs (189 to 190 atoms): 1,090 to 1,305 s each on 16 vCPUs (AMD EPYC, Intel Xeon).", "PBEsol single points without a core hole and with each, in VASP, from a semilocal warm-up, 3 runs (189 to 190 atoms): 177 to 528 s each on 16 vCPUs (AMD EPYC).", "PBEsol single point without a core hole, in VASP, from a semilocal warm-up (190 atoms): 63 s on 16 vCPUs (Intel Xeon)."]}